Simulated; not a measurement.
{"formula": "Mg5In6Sn", "space_group": "Immm", "property": "surface energy and work function", "of": {"face": "(0 1 1)", "termination": "half a plane of Sn, with In at 0.66 Å beneath it as cut"}, "method": {"name": "r²SCAN on a slab", "program": "dft", "known_error": "In our r²SCAN tests, work functions were 0.2 eV too low on average and up to 0.7 (37 faces of 16 crystals), and five elements' mean surface energies within 21% of measurement; compounds' are untested."}, "notes": ["The surface stress is rough: in our test on one face of a metal, it went from 0.8 to 1.9 N/m with the mesh and the thickness.", "The cut leaves half of one plane on each side, and a face that ends in a whole plane can have very different values.", "The cut breaks 21.4 Mg–In (3.16 to 3.26 Å), 10.7 In–Sn (3.28 to 3.31 Å), 5.3 In–In (3.17 Å) and 5.3 Mg–Sn (3.15 Å) bonds per nm², for the two new faces together.", "The slab is bare and stoichiometric. A learned potential (PET-OMat) chose its cut and starting positions, from which r²SCAN relaxed it. A reconstruction may have been missed, and no other thickness was tried.", "The values leave out spin–orbit coupling."], "values": {"surface_energy_J_per_m2": 0.56, "work_function_eV": 4.0, "tensile_surface_stress_averaged_over_directions_N_per_m": 0.9, "outer_atoms_move_out_from_slab_middle_A": {"Sn": -0.21}}, "structure": {"cell": {"a": 4.578, "b": 8.974, "c": 13.67}, "sites": [["Mg", "2a", 0, 0, 0], ["Mg", "4i", 0, 0, 0.3415], ["Mg", "4j", 0.5, 0, 0.1728], ["In", "4h", 0, 0.266, 0.5], ["In", "8l", 0, 0.2419, 0.17], ["Sn", "2d", 0.5, 0, 0.5]], "relaxed_in": "r²SCAN", "starting_structure": "a calculated one from the Alexandria database", "slab": {"atoms": 48, "thickness_A": 15.0, "surface_cell": {"a": 8.49, "b": 9.16, "gamma": 105.6}}}, "ground_state": {"method": "r²SCAN", "program": "dft", "energy_above_hull_meV_per_atom": 51, "magnetic_order": "none"}, "notes_on_the_results": {"notes": ["Another cut of this face gives 0.58 J/m², as the mean of its two sides."]}, "run_times": {"this_property": ["The learned potential PET-OMat, first guess at the structure, which DFT may not use (12 atoms): 9 s on 4 vCPUs (AMD EPYC).", "The learned potential PET-OMat, screening and relaxations of candidate slabs, 3 runs (at most 112 atoms): from 37 s (1 face) to 5.6 min (14 faces) on 16 vCPUs, summing to 7.5 min.", "r²SCAN relaxation in a fixed cell, 5 runs (cell with vacuum): from 36 s to 2.6 min (both of those: 24 atoms, 40 k-points, 4 steps) on 16 vCPUs, summing to 7.8 min.", "r²SCAN single point, 9 runs: from 39 s (24 atoms, 84 k-points, cell with vacuum) to 3.2 min (48 atoms, 42 k-points, cell with vacuum) on 16 vCPUs, summing to 12 min.", "Together these used 7.4 vCPU-hours.", "These runs were for 5 cuts of its faces together."]}}